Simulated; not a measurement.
{"formula": "K3La2CeSe6", "space_group": "C2/m", "property": "relaxed structure and formation energy", "method": {"name": "r²SCAN+rVV10", "program": "dft", "known_error": "On compounds with a large volume per atom in our tests, it missed measured formation enthalpies by 0.06 eV per atom and volumes by 1.7% on average. Its competing phases and elements may have used any of our builds. Put on one zero, their energies agreed within 0.13 meV per atom in nine of ten, but about one magnetic run in fifty ended in another state."}, "notes": ["A learned potential took the relaxation's first steps, and DFT finished it. No distortion of lower symmetry was looked for, except any that an order of spins or orbitals brings, so the crystal may be unstable against one.", "The hull is built from a list of measured and predicted phases of these elements, in the same method. Most of those were relaxed by a learned potential and then loosely by DFT, which in a few left the potential's cell as it was.", "A label such as K1 counts that element's sites, in the structure's order.", "The formation energy is relative to bcc K, double hcp La, fcc Ce and trigonal Se.", "Our list of phases has no other structure of this formula, so none was compared.", "r²SCAN leaves the 4f electron of trivalent Ce at the Fermi level, which can make an insulator a metal. A partly filled 4f shell has several states in r²SCAN, and a calculation can end in one that is up to 0.1 eV per atom above the lowest.", "r²SCAN+rVV10 can choose the wrong magnetic order, or give one to a crystal that really has none.", "The moment on Ce is the spin alone, without the orbital moment, which opposes the spin and is usually larger."], "caution": "Some of these results are doubtful; see the notes after them.", "structure": {"cell": {"a": 7.62, "b": 13.2, "c": 7.953, "beta": 108.63}, "sites": [["K", "2a", 0, 0, 0], ["K", "4g", 0, 0.3332, 0], ["La", "4h", 0, 0.1666, 0.5], ["Ce", "2d", 0, 0.5, 0.5], ["Se", "4i", 0.2409, 0, 0.715], ["Se", "8j", 0.2371, 0.3346, 0.715]], "relaxed_in": "r²SCAN+rVV10", "before_relaxation": {"source": "a calculated one from the Alexandria database", "space_group": "C2/m", "cell": {"a": 7.675, "b": 13.294, "c": 8.083, "beta": 108.46}, "sites": [["K", "2a", 0, 0, 0], ["K", "4g", 0, 0.333, 0], ["La", "4h", 0, 0.1666, 0.5], ["Ce", "2d", 0, 0.5, 0.5], ["Se", "4i", 0.24, 0, 0.7106], ["Se", "8j", 0.2354, 0.3348, 0.7107]]}}, "values": {"formation_energy_eV_per_atom": -2.073, "energy_above_hull_meV_per_atom": 0, "cohesive_energy_eV_per_atom": 4.72, "band_gap_eV": 1.04, "gap_is_direct": true, "least_direct_gap_eV": 1.04, "density_g_per_cm3": 4.42, "volume_Å3_per_atom": 31.58, "magnetic_order": "ferromagnetic", "kind_of_order_is_decided_in_this_method": false, "net_moment_μB_per_formula_unit": 1.0, "dimensions_of_bonding": 3, "is_polar": false, "nearest_neighbours_Å": {"Ce–Se": 3.0, "La–Se": 3.02, "K–Se": 3.32}, "neighbours": {"K1": "6 Se (4 at 3.32 and 2 at 3.34 Å) [KSe₆ octahedron, angles 82 to 98°]", "K2": "6 Se (4 at 3.32 and 2 at 3.34 Å) [KSe₆ octahedron, angles 82 to 97°]", "La": "6 Se at 3.02 Å [LaSe₆ octahedron, angles 86 to 94°]", "Ce": "6 Se at 3.00 Å [CeSe₆ octahedron, angles 86 to 94°]", "Se1": "1 Ce at 3.00 Å, 2 La at 3.02 Å and 3 K (2 at 3.32 and 1 at 3.34 Å)", "Se2": "1 Ce at 3.00 Å, 2 La at 3.02 Å and 3 K (2 at 3.32 and 1 at 3.34 Å)"}, "lowest_mixture_of_other_formulas": [{"formula": "KLaSe2", "space_group": "R-3m", "share_of_atoms": 0.667, "formation_energy_eV_per_atom": -2.097, "structure_is_by_analogy": true}, {"formula": "KCeSe2", "space_group": "R-3m", "share_of_atoms": 0.333, "formation_energy_eV_per_atom": -2.028, "structure_is_by_analogy": true}], "energy_above_that_mixture_meV_per_atom": 0}, "notes_on_the_results": {"notes": ["Through its 6 Se, La shares edges with 3 La and 3 Ce. Through its 6 Se, Ce shares edges with 6 La. That count leaves out K.", "The magnetic order is undecided, since the lowest states are too close to rank with confidence. The spins lie 7.6 Å or more apart and hardly couple, so they would be paramagnetic at all but the lowest temperatures.", "The band gap is direct, at the zone-boundary point k = (0, 1, 0). Both edges of the gap belong to the majority spin. The valence bands are as high at Γ, to within 0.01 eV. Here k is in the reciprocal axes of the conventional cell.", "Beside the open 4f shell of trivalent Ce, the gap in r²SCAN+rVV10 usually opens at the 4f levels, and one of this size was typically a third of HSE06's in our tests."]}, "run_times": {"relaxation_and_ground_state": ["The learned potential PET-MAD, first guess at the structure, which DFT may not use (12 atoms): 9 s on 4 vCPUs (Intel Xeon).", "r²SCAN+rVV10 single point, 6 runs (12 atoms, spin-polarised): from 48 s to 58 s (both of those: 24 k-points, light settings) on 4 vCPUs, summing to 5.3 min.", "r²SCAN+rVV10 single point, 5 runs (spin-polarised): from 12 s (24 atoms, 12 k-points, light settings) to 3.0 min (24 atoms, 54 k-points) on 16 vCPUs, summing to 4.4 min.", "r²SCAN+rVV10 relaxation (12 atoms, 60 k-points, spin-polarised, 5 steps): 1.9 min on 16 vCPUs (Intel Xeon).", "r²SCAN+rVV10 single point (12 atoms, 3×3×3 k-mesh, light settings): 11 s on 4 vCPUs (Intel Xeon).", "r²SCAN+rVV10 single point, 2 runs (24 atoms, 12 k-points, spin-polarised, light settings): 10 to 19 s each on 16 vCPUs (Intel Xeon).", "r²SCAN+rVV10 single point with band energies, 2 runs (12 atoms, 108 k-points, spin-polarised): 41 s (bands at 69 k-points) and 73 s (bands at 41 k-points) on 16 vCPUs.", "Together these used 2.7 vCPU-hours."]}}